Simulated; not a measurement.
{"molecule": "Pt(OH)(dmap)", "what": "The cross section and rate for the ionisation of (1-dimethylamino-2-propoxo)(hydroxo)platinum by electrons, with its polarisability, in the gas", "formula": "C5H13NO2Pt", "ligands": {"OH": "hydroxo", "dmap": "1-dimethylamino-2-propoxo"}, "about": "Each species is calculated as one molecule in vacuum, in its lowest form found. Molecules are chosen to fill series, and some have never been made.", "series": ["The ions of M(OH)(dmap), in the gas", "The ions of Pt(OH)X, in the gas"], "method": {"structure": "The lowest form found of the neutral, a singlet, from starts that the learned potential OrbMol-v2 proposed. It was relaxed in ωB97X-D3(BJ), in PySCF.", "cross_section": "The binary-encounter-Bethe (BEB) model of Kim and Rudd (Phys. Rev. A 50, 3954), a formula with no fitted constant, on the binding and kinetic energies of Hartree–Fock orbitals from PySCF 2.15.1. Those are in def2-TZVP. The level with the largest share (49%) of the orbital that ωB97X-D3(BJ)'s ion lacks is moved to ωB97M-V's vertical ionisation energy, as is any that lies above that, and the others keep Hartree–Fock's energies, which are often too deep. The rates depend strongly on those levels, so they're rougher than the peak. It's the total over all the ions that a collision gives, but leaves out excitation followed by autoionisation. Orbitals of like energies are listed together. Atoms beyond Ne have that basis uncontracted, and SBKJC core potentials, after Huo and Kim (Chem. Phys. Lett. 319, 576). Ionisation from those cores is left out.", "on_G₀W₀'s_levels": "The same sum, on ωB97X-D3(BJ)'s orbitals in that basis, with their binding energies from PySCF's G₀W₀ (density-fitted, by analytic continuation), and with no level moved. Each estimates a band of the photoelectron spectrum, without spin–orbit coupling, though beyond about 20 eV a real band often breaks up into satellites. Levels that DFT puts deeper than 40 eV only keep DFT's energies, and are marked so. A level's make-up is Löwdin's, in the free atoms' orbitals.", "dipole_and_polarisability": "ωB97M-V without its VV10 term, in PySCF, with all electrons in x2c-TZVPPall and diffuse functions. The polarisability is the electronic part alone, from the dipole in small static fields."}, "checks_against_measurements": ["On 1 measured peak cross section of a transition metal's compound, BEB on Hartree–Fock's levels is off by 0.30 Å² (2.0%), but that is too few to judge. BEB on G₀W₀'s levels is off by 9.7%.", "The rates, and the cross sections away from the peak, aren't checked.", "On 23 measured first photoelectron bands of transition metals' compounds (mostly closed shells), G₀W₀ is off by a mean of 0.25 eV (2.6%) and at most 0.7 eV, which passes the limit of 5% that was set beforehand. Their deeper levels aren't checked.", "On 16 measured polarisabilities (of hydrides, halides, three metallocenes and OsO4), ωB97M-V is off by a mean of 0.31 Å³ (3.6%), which passes the limit of 6% that was set beforehand, as do its trends. It had no case like this one, so this counts as unchecked."], "vertical_ionisation_energy_eV": {"ωB97M-V": 7.81, "PBE0-D3(BJ)": 7.55, "r²SCAN-D4": 7.32, "B2GP-PLYP-D3(BJ)": 7.59}, "Hartree–Fock_orbitals_[binding_eV,kinetic_eV,electrons]": [[9.4, 55.7, 2], [9.9, 65.2, 2, "moved to the ionisation energy"], [10.7, 63.7, 2], [11.0, 67.3, 2], [11.7, 58.8, 2], [12.0, 52.1, 2], [12.5, 50.1, 2], [13.6, 45.3, 2], [13.9, 44.8, 2], [14.1, 37.2, 2], [14.4, 50.6, 2], [14.6, 42.5, 2], [14.7, 36.5, 2], [15.1, 31.4, 2], [15.8, 34.2, 2], [16.1, 28.7, 2], [16.5, 36.6, 2], [17.0, 48.8, 2], [17.4, 34.5, 2], [18.2, 35.5, 2], [18.7, 32.1, 2], [19.3, 29.5, 2], [21.6, 38.2, 2], [23.5, 39.5, 2], [26.2, 37.0, 2], [27.1, 36.8, 2], [28.1, 42.6, 2], [33.9, 72.9, 2], [34.6, 58.0, 2], [35.6, 56.2, 2], [70.8, 64.0, 6], [120.9, 49.0, 2], [306.6, 436.0, 10], [425.6, 602.0, 2], [558.0, 794.5, 4]], "BEB_cross_section_Å²": {"8 eV": 0.0254, "10 eV": 0.379, "12 eV": 1.05, "15 eV": 2.88, "20 eV": 7.49, "30 eV": 15.0, "50 eV": 21.8, "70 eV": 23.7, "100 eV": 23.6, "200 eV": 19.4, "500 eV": 11.8, "1000 eV": 7.21}, "its_peak": {"eV": 82, "Å²": 23.9}, "BEB_rate_coefficient_for_Maxwellian_electrons_m³_per_s": {"kT = 2 eV": {"value": 6.4e-16, "with_the_methods'_highest_and_lowest_ionisation_energies": [6.4e-16, 7.6e-16]}, "kT = 3 eV": {"value": 4.5e-15, "with_the_methods'_highest_and_lowest_ionisation_energies": [4.5e-15, 5e-15]}, "kT = 5 eV": {"value": 2.8e-14, "with_the_methods'_highest_and_lowest_ionisation_energies": [2.8e-14, 3e-14]}, "kT = 10 eV": {"value": 1.5e-13, "with_the_methods'_highest_and_lowest_ionisation_energies": [1.5e-13, 1.5e-13]}}, "on_G₀W₀'s_levels": {"G₀W₀_levels_[binding_eV,kinetic_eV,electrons,make-up]": [[7.8, 65.1, 2, "46% Pt 5d, 41% O 2p"], [8.2, 55.3, 2, "57% Pt 5d, 20% O 2p"], [8.7, 65.0, 4, "77% Pt 5d"], [10.1, 61.4, 2, "74% O 2p"], [10.5, 53.8, 2, "40% O 2p, 21% Pt 5d"], [10.9, 52.4, 2, "33% O 2p, 25% Pt 5d"], [11.9, 52.7, 2, "38% O 2p, 31% Pt 5d"], [12.8, 43.5, 4, "31% C 2p, 24% O 2p"], [13.3, 41.4, 4, "40% C 2p, 23% H 1s"], [13.8, 34.6, 2, "56% C 2p, 29% H 1s"], [14.2, 32.1, 2, "55% C 2p, 37% H 1s"], [14.7, 33.5, 2, "56% C 2p, 27% H 1s"], [15.0, 28.8, 2, "59% C 2p, 35% H 1s"], [15.2, 37.2, 2, "50% C 2p"], [15.4, 50.1, 2, "56% O 2p"], [15.9, 35.1, 2, "47% C 2p, 20% H 1s"], [16.7, 37.0, 2, "43% C 2p"], [17.2, 32.9, 2, "48% C 2p, 21% N 2p"], [17.5, 29.8, 2, "47% C 2p, 21% N 2p"], [19.3, 39.4, 2, "30% C 2p, 24% H 1s"], [21.0, 40.4, 2, "32% H 1s, 28% C 2s"], [23.1, 38.1, 2, "45% C 2s, 26% H 1s"], [23.9, 37.9, 2, "46% C 2s, 29% H 1s"], [24.5, 44.3, 2, "46% C 2s"], [28.9, 74.0, 2, "75% O 2s"], [29.4, 62.0, 2, "38% O 2s"], [30.2, 52.7, 2, "26% N 2s, 25% C 2s"], [62.5, 64.5, 4, "100% Pt 5p", "DFT's"], [63.4, 64.4, 2, "99% Pt 5p", "DFT's"], [108.7, 50.2, 2, "99% Pt 5s", "DFT's"], [280.6, 435.5, 10, "99% C 1s", "DFT's"], [394.5, 601.5, 2, "100% N 1s", "DFT's"], [522.1, 793.9, 4, "100% O 1s", "DFT's"]], "BEB_cross_section_Å²": {"8 eV": 0.0275, "10 eV": 0.91, "12 eV": 2.33, "15 eV": 5.2, "20 eV": 11.1, "30 eV": 19.6, "50 eV": 26.9, "70 eV": 28.6, "100 eV": 28.1, "200 eV": 22.7, "500 eV": 13.5, "1000 eV": 8.25}, "its_peak": {"eV": 76, "Å²": 28.6}, "BEB_rate_coefficient_for_Maxwellian_electrons_m³_per_s": {"kT = 2 eV": 1.2e-15, "kT = 3 eV": 7.9e-15, "kT = 5 eV": 4.4e-14, "kT = 10 eV": 2.1e-13}, "agreement": "Its first level, at 7.80 eV, is 1% below ωB97M-V's vertical ionisation energy without its spin–orbit shift. Its peak is 20% above that on Hartree–Fock's levels, and its rate at kT = 3 eV is 75% above theirs."}, "in_ωB97M-V": {"dipole_moment_D": 6.5, "mean_polarisability_Å³": 17.4}, "atoms_in_ωB97X-D3(BJ)_Å": "Pt 0.000 0.000 0.000; O -1.678 0.526 0.749; H -2.390 0.451 0.100; O 0.953 1.347 -1.018; C 1.946 0.833 -1.869; C 2.827 1.977 -2.350; C 2.710 -0.201 -1.062; N 1.701 -1.117 -0.458; C 1.333 -2.179 -1.420; C 2.241 -1.741 0.765; H 1.492 0.339 -2.754; H 3.603 1.619 -3.045; H 2.209 2.723 -2.871; H 3.311 2.472 -1.493; H 3.226 0.315 -0.239; H 3.447 -0.781 -1.644; H 0.548 -2.807 -0.979; H 2.214 -2.801 -1.657; H 0.944 -1.726 -2.339; H 2.476 -0.958 1.496; H 1.482 -2.410 1.193; H 3.151 -2.321 0.532", "run_times": ["ωB97X-D3(BJ) relaxations of a neutral species, with its vibrations, and its single points in four functionals and with spin–orbit coupling, and its ions at that structure, its Hartree–Fock orbitals and its dipole in small fields, in PySCF (22 atoms): 1,931 s on 16 vCPUs (Intel Xeon).", "ωB97X-D3(BJ) single points of a neutral and its cation, with the neutral's Hartree–Fock orbitals and G0W0 levels, in PySCF (22 atoms): 257 s on 16 vCPUs (AMD EPYC)."]}